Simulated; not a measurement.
{"formula": "ThNi2P2", "space_group": "P4/nmm", "property": "orbital make-up of the electronic states", "method": {"name": "r²SCAN, with Löwdin's projections of the states", "program": "our DFT code", "known_error": "In our tests on 61 crystals, our DFT code and VASP agreed within 0.05 eV on a centre and 1 point on a share nine times in ten, but another choice of orbitals often changes a share by 10 to 60% of itself, and typically moves a centre by 0.1 eV, or by 0.3 for an early metal's d and 0.7 for a metal's p."}, "notes": ["Our DFT code projects the states on free atoms' orbitals, made orthogonal by Löwdin's method, and our own script averages over energy, so counts and shares are approximate.", "A shell's centre is the mean energy of the middle 80% of its filled states, over all its element's atoms, and its marks are the means around their 10% and 90% points. Its count includes its share of the bonds, so a formally empty shell has one too.", "Energies are from the Fermi level, and states are counted down to −12 eV, or −17 for Th 6d and P 3p. A shell may have gaps between its marks, so its centre is a mean and needn't be a level. Weight in a distant band can pull a mark far out, and the centre too.", "Densities of states are of both spins, and are converged to about 5%, except beside narrow peaks and in dips. Those at the Fermi level are averaged over about 0.1 eV, so beside a steep edge they take in its tail.", "The rest of the states lies in shells that aren't named, such as most elements' outer s, or in no orbital, as between the atoms. Most metals' empty p shells aren't projected on, so their neighbours' counts and shares take in part of that weight.", "The d shell of Th is wide enough to take in part of the neighbours' states, so its weight in the filled states and at the Fermi level can be too high.", "The f shell of Th is empty in the free atom, so its count is mixed in from other states, and its weight in the filled states and at the Fermi level depends much on the projection.", "These states are calculated without spin–orbit coupling, which would split Th 5f and Th 6d.", "The remaining notes are on the crystal's structure and ground state.", "A real form can lie above another if it is made at high pressure or temperature. DFT can also misrank two forms, as r²SCAN puts rutile above anatase, and hcp Co above bcc."], "caution": "The crystal's structure or ground state is in some doubt; see the notes after the results.", "values": {"filled_shells": {"Th 6d": {"electrons_per_atom": 2.9, "centre_eV": null, "lower_mark_eV": null, "upper_mark_eV": -1.0}, "Th 5f": {"electrons_per_atom": 0.7, "centre_eV": -2.42, "lower_mark_eV": -6.0, "upper_mark_eV": -0.4}, "Ni 3d": {"electrons_per_atom": 8.8, "centre_eV": -2.67, "lower_mark_eV": -4.8, "upper_mark_eV": -1.1}, "P 3p": {"electrons_per_atom": 3.6, "centre_eV": -4.76, "lower_mark_eV": -7.0, "upper_mark_eV": -1.5}}, "states_at_the_fermi_level_per_eV_per_atom": 0.43, "mean_states_per_eV_per_atom_in_ranges_from_the_fermi_level": {"−1.5 to 0 eV": 0.58, "−0.3 to 0 eV": 0.35, "0 to 0.3 eV": 0.44, "0 to 1.5 eV": 0.44}, "shares_at_the_fermi_level_percent": {"Ni 3d": 45, "P 3p": 26, "Th 5f": 12, "Th 6d": 8, "the rest": 9}, "states_at_the_fermi_level_per_eV_per_atom_of_its_element": {"Th 6d": 0.18, "Th 5f": 0.25, "Ni 3d": 0.49, "P 3p": 0.28}}, "structure": {"origin_choice": 2, "cell": {"a": 4.107, "c": 8.958}, "sites": [["Th", "2c", 0.25, 0.25, 0.2467], ["Ni", "2a", 0.75, 0.25, 0], ["Ni", "2c", 0.25, 0.25, 0.6105], ["P", "2b", 0.75, 0.25, 0.5], ["P", "2c", 0.25, 0.25, 0.8725]], "relaxed_in": "r²SCAN", "starting_structure": "a calculated one from the Materials Project"}, "ground_state": {"method": "r²SCAN", "program": "our DFT code", "energy_above_hull_meV_per_atom": 44, "magnetic_order": "none"}, "notes_on_the_results": {"notes": ["Part of Th 6d lies far down, among the s bands, which pull its lower mark down to −10.6 eV, and can pull its centre too, which comes out at −4.10 eV, so neither is given as a value.", "Within 1.5 eV of the Fermi level the density of states, per eV and atom and averaged over about 0.1 eV, is highest (0.94) at −0.95 eV. Within 1.5 eV of the Fermi level it is lowest (0.30) at +0.40 eV.", "The remaining notes are on the crystal's structure and ground state.", "The crystal lies 44 meV per atom above another structure of this formula, one from the Materials Project in space group Pnma."]}, "run_times": {"this_property": ["Our DFT code, r²SCAN single point with density of states (10 atoms, 324 k-points, 2,048-point k-mesh for the density of states): 18 s on 16 vCPUs (AMD EPYC)."]}}